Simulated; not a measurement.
{"material": "A free film of monoclinic (P2₁/c) Hf0.5Zr0.5O2 with (-111) faces, 5 layers of cations thick, at its crystal's own lattice, with 1 × (HCl taken up) on each face of the cell", "series": ["A free film of monoclinic (P2₁/c) Hf0.5Zr0.5O2 with (-111) faces, 5 layers of cations thick, at its crystal's own lattice, with both faces ended alike. What changes is the ending.", "A free film of a compound in the phase monoclinic (P2₁/c) with (-111) faces, 5 layers of cations thick, at its crystal's own lattice, with 1 × (HCl taken up) on each face of the cell. What changes is the compound.", "A free film of monoclinic (P2₁/c) Hf0.5Zr0.5O2 with (-111) faces, 5 layers of cations thick, at its crystal's own lattice, with n × (HCl taken up) on each face of the cell. What changes is the number n.", "A free film of Hf0.5Zr0.5O2 with faces that come from the fluorite cube's {111}, 5 layers of cations thick, at its crystal's own lattice, with 1 × (HCl taken up) on each face of the cell. What changes is the phase and its face."], "method": "Plane-wave PAW DFT in VASP 6.6.1, with static nuclei and a 600 eV cutoff, on a neutral periodic film of Zr10Hf10O40Cl2H2 with 14 Å of vacuum and a dipole correction. It was cut from the crystal's r²SCAN+rVV10 structure (indexed on a cell of 5.107, 5.209 and 5.268 Å at 90.0°, 99.2° and 90.0°), with a face of 6.726 × 7.295 Å at 63.6°. Hf and Zr fill alternate planes, which cross the film. Energies are on a 1×2 k-mesh that is shifted off Γ. Levels are on a 2×2 one with Γ, which can miss a band's edge, and so are HSE06's energies, as differences from r²SCAN+rVV10's. One-shot HSE06 is HSE06's energy and levels on r²SCAN+rVV10's orbitals, without self-consistency. There is no vibrational energy, substrate or electrode. The learned potential PET-MAD, with an electrostatic term of ours, relaxed 846 arrangements of a face on 1 cut of the crystal, with the inside held, and then 47 whole films. With its steps, r²SCAN+rVV10 relaxed 4 structures, and this is the lowest that keeps the phase. The others ended +0.11, +0.21 and +0.28 eV from it. No larger cell was searched, and no other phase unless the film fell into it. Every atom was free, with no symmetry. The other functionals' values are single points on that structure and on its crystal's. By our own marks, a film keeps its phase if at most a twentieth of its middle layers' bonds break, as few are new, and as vectors they lie within 0.42 Å of the crystal's on average. A bond that moves by over 1.2 Å counts as broken.", "known_errors": ["We have no measured energy for this sort of ending.", "The crystals' ionisation energies in HSE06, one-shot or self-consistent, against 9 from photoemission on oxides and GaN: 7% off on average (our mark is 10%), and 3 are too large in size; the changes between them are 71% off (mark 50%), and 24 of 27 go the right way. This missed our marks.", "A search with twice the effort, from another seed, found a lower form, by over 0.02 J/m², in 3 of 34 films with an ending or moved ions that keep their phase. The largest gain was 0.09 J/m², or 8% of their mean surface energy.", "The records give the forms so found, but a film with no such start may have missed as much.", "With hydrogen on the faces, the levels depend on which of several nearly tied arrangements is lowest. In 33 of our first 94 watered films with several forms, those within 0.1 eV of each other differed by over 0.5 eV in the vacuum's step, and by up to 1.9 eV, or 30% of an ionisation energy.", "In PBEsol, Quantum ESPRESSO's energies for each area differ from VASP's by 1.1% on average, in 82 of our bare films.", "On average over the 306 of our bare Hf0.5Zr0.5O2 films that had both, one-shot HSE06 differs from self-consistent HSE06 by 0.2% in the energy for each area, +0.05 eV (+0.6%) in the ionisation energy and +0.13 eV (+2.4%) in the gap."], "thickness_at_the_crystal's_density_nm": 1.57, "r²SCAN+rVV10_phase": "Of the 50 bonds that its middle has as cut, it has broken 0, and it has made 0 new. As vectors they lie 0.01 Å from the crystal's. The coordination there is 6.7. So it keeps its phase.", "energies": {"about": "The film's energy over that of its crystal and the gases, for the area of its two faces, so it's their mean. The cell takes up 2 HCl, as free molecules at 0 K.", "surface_energy_J_per_m2": {"r²SCAN+rVV10": 0.63, "r²SCAN": 0.48, "PBEsol": 0.449, "LDA": 0.528, "one-shot HSE06": 0.431, "spread_as_percent_of_the_main_value": 32}, "the_compound's_usual_phase": "monoclinic (P2₁/c)", "the_film's_energy_over_that_phase's_crystal_and_the_gases_meV_per_cation": {"r²SCAN+rVV10": 172.8, "r²SCAN": 131.8, "PBEsol": 123.2, "LDA": 144.8, "one-shot HSE06": 118.3}, "coverage": "2.27 × (HCl taken up) per nm²", "energy_of_the_change_from_the_bare_film_eV": {"for": "each (HCl taken up)", "r²SCAN+rVV10": -2.193, "r²SCAN": -1.965, "PBEsol": -1.86, "LDA": -2.234, "one-shot HSE06": -1.787, "methods_agree_on_the_sign": "yes"}}, "r²SCAN+rVV10_stress": {"about": "The film's stress beyond its crystal's, as the mean of its two faces. It's positive where a face would shrink, and x is along the cell's first axis.", "surface_stress_N_per_m": {"xx": 2.63, "yy": 2.27, "xy": -0.53}}, "levels_eV": {"the_top's_vacuum_over_the_bottom's": {"r²SCAN+rVV10": 0.02, "r²SCAN": 0.02, "PBEsol": 0.03, "LDA": 0.03}, "about_the_edges": "Against the vacuum beside each face. The film's own edges are its last filled and first empty levels, wherever in the film they lie. The crystal's edges are those of the bulk, placed by the mean potential at the middle layers' cations, so they leave out surface states and confinement.", "the_film's_own_edges": {"r²SCAN+rVV10": {"top": {"ionisation_energy": 7.24, "electron_affinity": 3.04}, "bottom": {"ionisation_energy": 7.22, "electron_affinity": 3.02}, "gap": 4.2}, "one-shot HSE06": {"top": {"ionisation_energy": 7.94, "electron_affinity": 2.59}, "bottom": {"ionisation_energy": 7.92, "electron_affinity": 2.57}, "gap": 5.35}}, "the_crystal's_edges": {"r²SCAN+rVV10": {"top": {"ionisation_energy": 7.38, "electron_affinity": 3.11}, "bottom": {"ionisation_energy": 7.36, "electron_affinity": 3.09}, "gap": 4.27}, "one-shot HSE06": {"top": {"ionisation_energy": 8.11, "electron_affinity": 2.66}, "bottom": {"ionisation_energy": 8.09, "electron_affinity": 2.64}, "gap": 5.44}}, "change_in_the_crystal's_ionisation_energy_from_the_bare_film_as_the_faces'_mean": {"r²SCAN+rVV10": 0.16, "one-shot HSE06": 0.16, "methods_agree_on_the_sign": "yes"}}, "r²SCAN+rVV10_structure": {"about": "Coordinations are Hoppe's effective ones, with their weighted bond lengths. An anion's charge is Bader's, with its hydrogens'. A face's anions are those down to 1.2 Å under its outer layer of cations.", "space_group_within_0.05_A": "P1", "its_cut_leaves_two_like_faces": true, "the_crystal": {"coordination": 6.7, "bond_A": 2.134, "bader_charge_e": 2.67, "anions": ["4 O on 3 cations at 2.09 Å, -1.31 e", "4 O on 4 cations at 2.20 Å, -1.36 e"]}, "layers_of_cations_from_the_top": {"coordination": [6.3, 6.8, 6.7, 6.8, 6.3], "bond_A": [2.147, 2.135, 2.134, 2.135, 2.15], "bader_charge_e": [2.65, 2.67, 2.66, 2.67, 2.65]}, "spacings_between_them_A": [3.126, 3.148, 3.149, 3.134], "their_changes_from_the_crystal's_percent": [-0.7, 0.0, 0.1, -0.4], "each_face's_anions_and_any_foreign_ones_inside": {"top": ["1 Cl on 1 cation at 2.57 Å, -0.73 e", "4 O on 3 cations at 2.13 Å, -1.32 e", "2 O on 4 cations at 2.18 Å, -1.34 e", "1 OH on 2 cations at 2.16 Å, -0.68 e"], "bottom": ["1 Cl on 1 cation at 2.61 Å, -0.73 e", "5 O on 3 cations at 2.12 Å, -1.31 e", "2 O on 4 cations at 2.18 Å, -1.34 e", "1 OH on 2 cations at 2.17 Å, -0.68 e"]}, "cell_A": [[6.726, 0.0, 0.0], [3.239, 6.537, 0.0], [0.0, 0.0, 30.9]], "fractional_positions": {"Cl": "0.3218 0.9519 0.7733; 0.3771 0.9238 0.2267", "H": "0.8654 0.1371 0.7711; 0.8442 0.7422 0.2292", "O": "0.7819 0.2232 0.7475; 0.1543 0.3660 0.7273; 0.7096 0.8839 0.7210; 0.3939 0.5399 0.7163; 0.1127 0.9037 0.6923; 0.7909 0.5475 0.6822; 0.3546 0.0771 0.6746; 0.6913 0.2171 0.6644; 0.0958 0.5926 0.6418; 0.4533 0.7228 0.6311; 0.0055 0.2477 0.6242; 0.6958 0.8938 0.6103; 0.4167 0.2674 0.5931; 0.0962 0.9176 0.5812; 0.6581 0.4408 0.5746; 0.0109 0.5656 0.5620; 0.4025 0.9552 0.5406; 0.7578 0.0875 0.5291; 0.3131 0.6135 0.5215; 0.0010 0.2586 0.5082; 0.7230 0.6317 0.4920; 0.4014 0.2819 0.4795; 0.9638 0.8056 0.4725; 0.3156 0.9321 0.4601; 0.7060 0.3235 0.4389; 0.0632 0.4529 0.4270; 0.6189 0.9781 0.4197; 0.3068 0.6231 0.4066; 0.0277 0.9976 0.3904; 0.7094 0.6486 0.3768; 0.2683 0.1706 0.3705; 0.6217 0.2939 0.3595; 0.0239 0.6767 0.3355; 0.3643 0.8169 0.3266; 0.9237 0.3489 0.3192; 0.6045 0.9883 0.3061; 0.3273 0.3512 0.2831; 0.9991 0.0143 0.2808; 0.5667 0.5259 0.2745; 0.9274 0.6657 0.2539", "Hf": "0.5065 0.2143 0.7144; 0.4723 0.7705 0.7009; 0.8100 0.5819 0.6135; 0.7697 0.1328 0.6003; 0.1168 0.9483 0.5116; 0.0756 0.4989 0.4979; 0.4207 0.3125 0.4106; 0.3830 0.8627 0.3958; 0.7187 0.6773 0.3071; 0.6822 0.2289 0.2974", "Zr": "0.0316 0.6665 0.7043; 0.9997 0.2156 0.6946; 0.3349 0.0319 0.6050; 0.2970 0.5806 0.5908; 0.6431 0.3949 0.5032; 0.6021 0.9443 0.4894; 0.9501 0.7610 0.4003; 0.9091 0.3113 0.3878; 0.2431 0.1246 0.2993; 0.2116 0.6827 0.2850"}}, "run_times": ["a crystal's r²SCAN+rVV10 relaxation in VASP, with steps from PET-MAD (12 atoms): 255 s on 16 vCPUs (AMD EPYC).", "a search of the faces with the learned potential PET-MAD, 5 runs (60 to 64 atoms): 226 to 563 s each on 16 vCPUs (Intel Xeon).", "a film's r²SCAN+rVV10 relaxation in VASP, with steps from PET-MAD, 5 runs (60 to 64 atoms): 659 to 1,314 s each on 16 vCPUs (AMD EPYC).", "relaxations with the learned potential PET-MAD, 2 runs (60 to 64 atoms): 37 to 42 s each on 8 vCPUs (AMD EPYC, Intel Xeon).", "a film's single points in VASP, in r²SCAN+rVV10, r²SCAN, PBEsol and the LDA, with Bader's charges by critic2, 2 runs (60 to 64 atoms): 1,165 to 1,228 s each on 16 vCPUs (AMD EPYC).", "a film's one-shot HSE06 single point in VASP, after one in r²SCAN+rVV10, 2 runs (60 to 64 atoms): 1,202 to 1,235 s each on 16 vCPUs (AMD EPYC, Intel Xeon).", "a crystal's single points in VASP, in r²SCAN+rVV10, r²SCAN, PBEsol and the LDA, with Bader's charges by critic2 (12 atoms): 233 s on 8 vCPUs (AMD EPYC).", "a crystal's one-shot HSE06 single point in VASP, after one in r²SCAN+rVV10, 2 runs (12 atoms): 210 to 269 s each on 8 vCPUs (AMD EPYC).", "a crystal's single points in VASP, in r²SCAN+rVV10, r²SCAN, PBEsol and the LDA, with Bader's charges by critic2 (12 atoms): 322 s on 16 vCPUs (AMD EPYC).", "a molecule's r²SCAN+rVV10 relaxation in VASP, and its single points in the other functionals (2 atoms): 239 s on 16 vCPUs (AMD EPYC)."]}